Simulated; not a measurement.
{"formula": "Rh2VSn", "space_group": "I4/mmm", "property": "relaxed structure and ground state", "method": {"name": "LAK", "program": "VASP 6.6.1", "in_general": "The crystal is relaxed with density functional theory in VASP, a plane-wave PAW code, using LAK, a meta-GGA functional, with spin. DFT starts from a learned potential's guess (PET-MAD or PET-OMat) where that lies near the starting structure, and from the starting structure too where the guess goes far. A few collinear magnetic orders are tried wherever a moment survives, and the relaxation keeps the starting symmetry unless such an order lowers it. All this is at 0 K, for perfectly ordered crystals, without zero-point energy, spin–orbit coupling, a Hubbard U or long-range dispersion forces. VASP gives the energies, forces and stresses, and our own optimiser moves the atoms and the cell, with the stress corrected for the finite cutoff."}, "values": {"volume_Å3_per_atom": 16.04, "density_g_per_cm3": 9.72, "formation_energy_eV_per_atom": -0.435, "band_gap_eV": 0.0, "magnetic_order": "antiferromagnetic", "net_spin_moment_μB_per_formula_unit": 0.0, "largest_atomic_spin_moment_μB": 1.93}, "structure": {"cell": {"a": 4.237, "c": 7.147}, "sites": [["Rh", "4d", 0, 0.5, 0.25], ["V", "2a", 0, 0, 0], ["Sn", "2b", 0, 0, 0.5]], "relaxed_in": "LAK", "starting_structure": "a measured one from the Crystallography Open Database", "before_relaxation": {"space_group": "I4/mmm", "cell": {"a": 4.062, "c": 7.291}, "sites": [["Rh", "4d", 0, 0.5, 0.25], ["V", "2a", 0, 0, 0], ["Sn", "2b", 0, 0, 0.5]]}}, "measured": ["Measured at an unlisted temperature: a = 4.062 Å and c = 7.291 Å (Suits, Solid State Communications 18, 423, 1976; COD 1522974). The relaxed volume is 6.7% larger."], "notes_on_the_results": {"notes": ["Relaxed Rh₂VSn: space group I4/mmm, 4 atoms in the primitive cell, 16.04 Å³ per atom, 9.72 g/cm³", "Neighbours: Rh has 4 V at 2.77 Å, 4 Sn at 2.77 Å and 4 Rh at 3.00 Å [cuboctahedron]. V has 8 Rh at 2.77 Å and 4 Sn at 3.00 Å [cuboctahedron]. Sn has 8 Rh at 2.77 Å and 4 V at 3.00 Å [cuboctahedron].", "Formation energy: −0.435 eV per atom, from fcc Rh (space group Fm-3m), bcc V (space group Im-3m, antiferromagnetic in LAK, unlike the real metal) and grey Sn (space group Fd-3m).", "Magnetism: antiferromagnetic, with no net moment. Spins are opposed in all of the V–V pairs at 4.24 Å and in half at 4.66 Å. The spins form (111) layers 1.4 Å apart, two up and two down. The moments within atomic spheres, whose radii are about 0.4 of each atom's shortest bond and so grow with it, are V ±1.93 μB.", "This is the lowest state found from six collinear starts. On the structure relaxed from parallel spins, rougher runs with fewer k-points give the states these energies in meV per V, by the share of V–V pairs that are opposed: this order (all at 4.21 Å, half at 4.68 Å and all at 7.22 Å), −26; half at 4.21 Å, half at 4.68 Å and all at 7.22 Å, −4.3; all at 4.21 Å, half at 4.68 Å and none at 7.22 Å, −2.0; parallel, 0. With each relaxed and with the full k-points, this state lies 20 meV per V below parallel spins. The list leaves out further states, from +2.8 up.", "Band gap (LAK): none, as the valence and conduction bands overlap, by at least 0.57 eV. The density of states at the Fermi level, averaged over about 0.1 eV, is 0.21 per eV per atom."]}, "run_times": {"this_calculation": ["VASP, LAK single point, 6 runs (light settings): from 63 s (4 atoms, 75 k-points, spin-polarised) to 11 min (8 atoms, 216 k-points, spin-polarised) on 4 vCPUs (AMD EPYC), summing to 26 min.", "VASP, LAK single point, 3 runs (spin-polarised): from 6.4 min (8 atoms, 256 k-points, light settings) to 44 min (16 atoms, 512 k-points) on 16 vCPUs, summing to 61 min.", "The learned potential PET-OMat, finite-difference Hessian to precondition DFT's relaxation, 4 runs: from 7 s (8 atoms) to 12 s (4 atoms) on 4 vCPUs (AMD EPYC), summing to 36 s.", "VASP, LAK relaxation, 3 runs (spin-polarised): from 4.5 min (4 atoms, 400 k-points, 4 steps) to 13 min (8 atoms, 144 k-points, 3 steps) on 16 vCPUs, summing to 29 min.", "VASP, LAK relaxation (16 atoms, 512 k-points, spin-polarised, 3 steps): 68 min on 32 vCPUs (Intel Xeon).", "VASP, LAK single point, unfinished (8 atoms, 1,024 k-points, spin-polarised): 6.0 h on 16 vCPUs (AMD EPYC).", "VASP, LAK single point with band energies (16 atoms, 512 k-points, bands at 253 k-points, spin-polarised): 2.4 h on 32 vCPUs (AMD EPYC).", "Together these used 236 vCPU-hours."]}}